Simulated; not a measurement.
{"formula": "InCrTaO6", "space_group": "P4_2nm", "property": "relaxed structure and formation energy", "method": {"name": "r²SCAN+U (U = 1 eV on Cr)", "program": "dft", "known_error": "On oxides and halides with a U in our tests, it missed measured formation enthalpies by 0.03 eV per atom and volumes by 1% on average. Its competing phases and elements may have used any of our builds. Put on one zero, their energies agreed within 0.13 meV per atom in nine of ten, but about one magnetic run in fifty ended in another state."}, "notes": ["A learned potential took the relaxation's first steps, and DFT finished it. No distortion of lower symmetry was looked for, except any that an order of spins or orbitals brings, so the crystal may be unstable against one.", "The values with spin–orbit coupling rest on a further run, with no atom moved and the spins started along c. All the others leave it out.", "The hull is built from a list of measured and predicted phases of these elements, in the same method. Most of those were relaxed by a learned potential and then loosely by DFT, which in a few left the potential's cell as it was.", "The energies of the metals with a U, and of O₂, F₂ and Cl₂, each have a shift that is fitted to measured formation enthalpies.", "A label such as O1 counts that element's sites, in the structure's order.", "Our list of phases has no other structure of this formula, so none was compared.", "r²SCAN+U can choose the wrong magnetic order, or give one to a crystal that really has none."], "caution": "Some of these results are doubtful; see the notes after them.", "structure": {"cell": {"a": 4.678, "c": 9.289}, "sites": [["In", "2a", 0, 0, 0], ["Cr", "2a", 0, 0, 0.3316], ["Ta", "2a", 0, 0, 0.6641], ["O", "4c", 0.1827, 0.1827, 0.4965], ["O", "4c", 0.2031, 0.2031, 0.1817], ["O", "4c", 0.215, 0.215, 0.8196]], "relaxed_in": "r²SCAN+U (U = 1 eV on Cr)", "before_relaxation": {"source": "a calculated one from the Alexandria database", "space_group": "P4_2nm", "cell": {"a": 4.744, "c": 9.397}, "sites": [["In", "2a", 0, 0, 0], ["Cr", "2a", 0, 0, 0.3316], ["Ta", "2a", 0, 0, 0.6645], ["O", "4c", 0.1822, 0.1822, 0.4973], ["O", "4c", 0.2037, 0.2037, 0.181], ["O", "4c", 0.2134, 0.2134, 0.8187]]}}, "values": {"formation_energy_eV_per_atom": -2.423, "energy_above_hull_meV_per_atom": 90, "band_gap_eV": 0.46, "gap_is_direct": false, "least_direct_gap_eV": 0.5, "density_g_per_cm3": 7.25, "volume_Å3_per_atom": 11.29, "magnetic_order": "ferromagnetic", "kind_of_order_is_decided_in_this_method": true, "net_moment_μB_per_formula_unit": 2.0, "formation_energy_with_spin_orbit_eV_per_atom": -2.42, "band_gap_with_spin_orbit_eV": 0.46, "dimensions_of_bonding": 3, "is_polar": true, "nearest_neighbours_Å": {"Cr–O": 1.89, "Ta–O": 1.97, "In–O": 2.1}, "neighbours": {"In": "6 O (2 at 2.10, 2 at 2.16 and 2 at 2.20 Å) [InO₆ octahedron, angles 77 to 101°]", "Cr": "6 O (2 at 1.89, 2 at 1.93 and 2 at 1.95 Å) [CrO₆ octahedron, angles 77 to 98°]", "Ta": "6 O (4 at 1.97 and 2 at 2.03 Å) [TaO₆ octahedron, angles 76 to 98°]", "O1": "1 Cr at 1.95 Å, 1 Ta at 1.97 Å and 1 In at 2.10 Å", "O2": "1 Cr at 1.93 Å, 1 Ta at 1.97 Å and 1 In at 2.16 Å", "O3": "1 Cr at 1.89 Å, 1 Ta at 2.03 Å and 1 In at 2.20 Å"}, "shortest_distances_of_other_pairs_Å": {"In–Cr": 3.08, "Cr–Ta": 3.09, "In–Ta": 3.12}, "lowest_mixture_of_other_formulas": [{"formula": "InTaO4", "space_group": "P2/c", "share_of_atoms": 0.667, "formation_energy_eV_per_atom": -2.731, "structure_is_from": "the Materials Project"}, {"formula": "CrO2", "space_group": "P4_2/mnm", "share_of_atoms": 0.333, "formation_energy_eV_per_atom": -2.077, "structure_is_from": "the Materials Project"}], "energy_above_that_mixture_meV_per_atom": 90}, "notes_on_the_results": {"notes": ["Through its 6 O, In shares edges with 1 Cr and 1 Ta, and corners with 4 Cr and 4 Ta. Through its 6 O, Cr shares edges with 1 In and 1 Ta, and corners with 4 In and 4 Ta. Through its 6 O, Ta shares edges with 1 In and 1 Cr, and corners with 4 In and 4 Cr.", "The formation energy is relative to tetragonal In, Cr's fitted energy, bcc Ta and O₂'s fitted energy.", "Occupations of the d shells' natural orbitals, out of 1 for each spin, with U = 1 eV on Cr: Cr, majority 0.98, 0.97, 0.41, 0.39, 0.37 and minority 0.31, 0.30, 0.19, 0.14, 0.10.", "The electrons with a U may settle in several states, and this is the lowest that a search found in this cell.", "The band gap is indirect, from Z to Γ. Both edges of the gap belong to the majority spin. The least direct gap within one spin lies at a point near k = (0, 0, 0.33). Here k is in the reciprocal axes of the conventional cell.", "In our tests on oxides of tetravalent or pentavalent Cr, so narrow a gap in r²SCAN with a U was typically a quarter of HSE06's. So it may be several times too narrow, though the only one that we could set against measurement was too wide."]}, "run_times": {"relaxation_and_ground_state": ["The learned potential PET-OMat, first guess at the structure, which DFT may not use (18 atoms): 9 s on 4 vCPUs (AMD EPYC).", "r²SCAN+U single point, 16 runs: from 8 s (18 atoms, 32 k-points, spin-polarised, light settings) to 47 s (18 atoms, 192 k-points, spin-polarised) on 4 vCPUs (AMD EPYC), summing to 7.0 min.", "r²SCAN+U single point, 10 runs (spin-polarised): from 16 s (18 atoms, 256 k-points) to 38 s (72 atoms, 16 k-points, light settings) on 16 vCPUs, summing to 3.7 min.", "r²SCAN+U search for the lowest filling of the orbitals, 2 runs (18 atoms, 18 k-points, spin-polarised, light settings): 14 to 54 s each on 4 vCPUs (AMD EPYC).", "r²SCAN+U relaxation (18 atoms, 100 k-points, spin-polarised, 7 steps): 23 s on 16 vCPUs (AMD EPYC).", "r²SCAN+U single point with band energies, 2 runs (18 atoms, 196 k-points, spin-polarised): 12 s (bands at 12 k-points) and 26 s (bands at 65 k-points) on 16 vCPUs (AMD EPYC).", "r²SCAN+U single point with band energies (18 atoms, 64 k-points, bands at 17 k-points, spin-polarised): 24 s on 4 vCPUs (AMD EPYC).", "r²SCAN+U+SOC single point with band energies (18 atoms, 64 k-points, bands at 17 k-points): 18 s on 16 vCPUs (AMD EPYC).", "Together these used 1.9 vCPU-hours."]}}